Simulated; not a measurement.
{"fragment": "MoNBr", "formula": "MoNBr", "face": "β-Mo₂N(001)", "about": "Part of a network of reactions for the thermal atomic layer deposition of Mo2N on itself. The slab was cut from the crystal at rev-vdW-DF2's lattice (a = 4.244, c = 7.987 Å), and is 10.3 Å thick, with its lowest 67% of atoms held and Mo and N outermost. In rev-vdW-DF2 it had the lowest surface energy of 12 endings with the film's own formula, of 8 low-index faces that aren't polar, each in its smallest cell. In rev-vdW-DF2's tests of this slab with Cl, CO and an adatom, a finer k-mesh than the energies' moved an energy of adsorption by up to 0.03 eV (1.3%), a wider cell (where the site was the same) by 0.01 eV (0.4%), and more held layers by 0.01 eV (0.6%), where the percentages are of those energies' mean size. In rev-vdW-DF2 3.5% of the bulk crystal's phonon modes are imaginary, down to 125i cm⁻¹, so it may distort, though this slab didn't. By that functional's static energies this ending would take up more N wherever the film is stable, so a lone fragment here binds to a face that would probably be partly covered. Vibrations are taken on a rigid slab, so by the reduced mass the stretch of a bond to one of its N, other than H's, can be a quarter or more too low. The film is taken to be this form of the crystal, though it may grow in another, or be amorphous.", "method": "Plane-wave PAW DFT. rev-vdW-DF2 made the structures and vibrations, from starts that learned potentials proposed, and r²SCAN+rVV10, optB88-vdW and RPBE are single points on those structures. optB88-vdW is close kin to rev-vdW-DF2, so their agreement shows little, and RPBE has no dispersion, so it binds large fragments too weakly. A star marks what is adsorbed. Each fragment is alone in its cell on a clean face, where a film that grows is crowded and rough. Energies are electronic, with no zero-point energy unless they say so. The slab is Mo72N36, with its lowest 72 atoms held, in a cell of 1.08 nm² by 27.5 Å, with a dipole correction. Its k-mesh is 2×2 shifted for structures and 3×3 shifted for energies, which are extrapolated from a Gaussian smearing of 0.2 eV. Each energy had a search for lower electronic states. rev-vdW-DF2's also tested for a magnet, and the other methods have spin only where it found one. Free molecules and solids were relaxed in rev-vdW-DF2 too, in cells and meshes of their own, and each method has one cutoff for them and the slab. Atoms count as bonded within 1.22 times the sum of their covalent radii plus 0.1 Å, and hollows of different stacking aren't told apart. Wavenumbers are with the slab held still, so by the reduced mass the stretch of a bond to one of its atoms is too low, by up to about half where that atom is much the lighter.", "search": "The learned potential PET-MAD relaxed 112 starts, which were made by docking it at random sites. It then tried 64 changes to the lowest. Another learned potential relaxed 144 more starts. DFT relaxed 5 of the proposed structures.", "known_errors": ["Against 9 binding energies of H, O and small molecules on Ru, Rh and Ir, derived from measurements, the mean absolute error was 0.33 eV (29% of the mean size) in rev-vdW-DF2, 0.49 (43%) in r²SCAN+rVV10, 0.33 (29%) in optB88-vdW and 0.29 (25%) in RPBE. In rev-vdW-DF2, all of them were too strong. RPBE's error is mostly that of NH₃ and two alkanes, which it binds too weakly or not at all. In rev-vdW-DF2, 7 differences between them of over 0.2 eV (0.61 on average) were 25% off, and 100% had the right sign. So rev-vdW-DF2 missed our pass mark (0.2 eV and 25%, with differences under 50% off and 85% right in sign). Trends between faces are barely tested. No measured case had a halogen, a precursor or a large ligand, or was on Mo or a compound.", "In all 26 whole reactions that were checked against tabulated enthalpies (of metal halides, carbonyls and RuO₄), all four methods put the way from the gaseous precursor to the film too far uphill, by a mean 1.6 to 1.9 eV a molecule (47% to 57% of the mean size). Their spread doesn't show this error, and how it's shared among the steps is unknown.", "A random 75 early fragments were searched again, about three times as hard and from another seed. In rev-vdW-DF2 that found a state over 0.1 eV lower (3% of a mean formation energy) in 6 of them, by at most 0.8 eV. The larger ones among them had had about 50 to 65 starts on PET-MAD, where later ones have 112."], "first_starts_that_became_something_else_on_PET-MAD": {"MoN* + Br*": 1, "MoBr* + N*": 1}, "formation_energy_eV": {"reaction": "Mo(solid) + HBr(g) + NH3(g) → MoNBr* + 2 H2(g)", "rev-vdW-DF2": -1.37, "r²SCAN+rVV10": -1.45, "optB88-vdW": -1.56, "RPBE": -0.63, "range": "0.93 eV, 74% of their mean size (0.19 eV without RPBE)", "signs": "agree"}, "in_rev-vdW-DF2": {"bonded": "Mo to 4 Mo; Br to 1 Mo; N to 1 Mo", "bonds_to_the_slab_Å": {"Mo1–Mo(s)": [2.66, 2.66, 2.73, 2.88], "Br2–Mo(s)": [2.71], "N3–Mo(s)": [1.99]}, "own_bonds_Å": {"Mo1–Br2": 2.58, "Mo1–N3": 1.77}, "bader_charge_e": -0.78, "bader_charges_e": {"Mo1": 0.76, "Br2": -0.54, "N3": -1.0}, "work_function_eV": {"clean": 4.15, "with_it": 4.51}, "d_band_centre_of_the_bonded_atoms_when_clean_eV": -0.3, "largest_move_of_a_slab_atom_Å": 0.15, "wavenumbers_cm-1": "60 83 113 122 161 240 278 458 803", "poses_and_their_eV_above_it_on_the_structures_mesh": [["Mo to 4 Mo; Br to 1 Mo; N to 1 Mo", 0.0], ["Mo to 4 Mo; Br to 1 Mo; N to 1 Mo", 0.24], ["Mo to 4 Mo; N to 2 Mo", 0.26], ["Mo to 4 Mo; Br to 1 Mo; N to 2 Mo", 0.39], ["Mo to 4 Mo; Br to 1 Mo; N to 2 Mo", 0.54]], "structure_Å": "Mo1 0.00 0.00 1.56; Br2 -1.72 -1.71 2.43; N3 1.25 1.24 1.74; Mo(s) -1.58 -1.57 -0.27; Mo(s) 1.47 1.46 -0.22; Mo(s) -1.45 1.36 -0.21; Mo(s) 1.35 -1.46 -0.21"}, "run_times": ["a search for a fragment's poses with the learned potential PET-MAD (111 atoms): 486 s on 16 vCPUs (Intel Xeon).", "relaxations with a learned potential, and not DFT (111 atoms): 16 s on one shared H100.", "rev-vdW-DF2 relaxation of a slab, 6 runs (108 to 111 atoms): 56 to 369 s each on 16 vCPUs (AMD EPYC, Intel Xeon).", "rev-vdW-DF2 single point on a slab, with a search for lower electronic states, 3 runs (108 to 111 atoms): 31 to 1,487 s each on 16 vCPUs (AMD EPYC, Intel Xeon).", "r²SCAN+rVV10 single point on a slab, with a search for lower electronic states, 2 runs (108 to 111 atoms): 227 to 345 s each on 16 vCPUs (AMD EPYC, Intel Xeon).", "optB88-vdW single point on a slab, with a search for lower electronic states, 2 runs (108 to 111 atoms): 95 to 182 s each on 16 vCPUs (Intel Xeon).", "RPBE single point on a slab, with a search for lower electronic states, 2 runs (108 to 111 atoms): 68 to 122 s each on 16 vCPUs (AMD EPYC, Intel Xeon).", "rev-vdW-DF2 force constants of an adsorbate by finite differences in the DFT code (111 atoms): 462 s on 16 vCPUs (AMD EPYC)."]}